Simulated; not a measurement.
{"formula": "Sr2ScRhO5", "space_group": "Cmc2_1", "property": "Bader charges", "method": {"name": "r²SCAN, with Bader's analysis of the density", "program": "our DFT code", "known_error": "In our tests on over 100 crystals, our DFT code's and VASP's mean charges of an element differed by 0.01 e in the median, and by about 0.3 e at most, in perchlorates, where our DFT code's match a calculation with all the electrons."}, "notes": ["Sites are numbered by element in the order of the structure's list, and are given only where an element's atoms differ by 0.05 e or more.", "A Bader charge is not an oxidation state: in a salt it's usually smaller, and in an alloy it also counts how the atoms share the space.", "Our own script averages the atoms' charges, and gives any maximum of the density on a bond between two like atoms of a non-metal or metalloid to those atoms.", "The remaining notes are on the crystal's structure and ground state.", "In our tests on compounds of Rh, Ir, Pd, Pt or Au with oxygen or a halogen, the gap in r²SCAN was typically 30 to 50% narrower than HSE06's, which may itself be too wide."], "structure": {"cell": {"a": 3.411, "b": 13.345, "c": 10.604}, "sites": [["Sr", "4a", 0, 0.1055, 0], ["Sr", "4a", 0, 0.1411, 0.383], ["Sc", "4a", 0, 0.4627, 0.2158], ["Rh", "4a", 0, 0.2182, 0.6567], ["O", "4a", 0, 0.0645, 0.6255], ["O", "4a", 0, 0.2807, 0.0366], ["O", "4a", 0, 0.3063, 0.2752], ["O", "4a", 0, 0.3777, 0.6789], ["O", "4a", 0, 0.4989, 0.3938]], "relaxed_in": "r²SCAN", "starting_structure": "a calculated one from the Alexandria database"}, "values": {"mean_charges_e": {"Sr": 1.58, "Sc": 2.0, "Rh": 1.2, "O": -1.27}, "charges_of_unlike_sites_e": {"O1": -1.27, "O2": -1.16, "O3": -1.17, "O4": -1.34, "O5": -1.43}, "mean_basin_volumes_Å3": {"Sr": 15.8, "Sc": 8.8, "Rh": 13.4, "O": 13.4}}, "ground_state": {"method": "r²SCAN", "program": "our DFT code", "energy_above_hull_meV_per_atom": 117, "magnetic_order": "none"}, "run_times": {"this_property": ["Our DFT code, r²SCAN single point with Bader charges (18 atoms, 180 k-points): 40 s on 4 vCPUs (AMD EPYC)."]}}